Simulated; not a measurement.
{"formula": "MnFeCo2", "space_group": "P4/mmm", "property": "magnetic moments under pressure", "method": {"name": "r²SCAN, from cells of slightly less and more volume with the shape and atoms relaxed, at 0 K", "program": "dft", "known_error": "In our tests of r²SCAN on three strongly magnetic metals, the net moment's fall with pressure was within 12% of the measured one in two of them, but three times too small in YFe₂, and in 29 crystals whose d ln m/d ln V was 1 or more, another meta-GGA found no magnetic order in half, and typically differed by a factor of two in the rest."}, "notes": ["The remaining notes are on the crystal's structure and ground state.", "r²SCAN puts the magnetic metals Cr, Fe and Co too low in energy beside many of their compounds, so one that has been made can seem unstable, most of all where that element is among its competing phases.", "r²SCAN can give a metal moments that are too large, or that the real one lacks, and can choose the wrong order."], "structure": {"cell": {"a": 4.023, "c": 2.838}, "sites": [["Mn", "1a", 0, 0, 0], ["Fe", "1c", 0.5, 0.5, 0], ["Co", "2e", 0, 0.5, 0.5]], "relaxed_in": "r²SCAN", "starting_structure": "a calculated one from the Alexandria database"}, "values": {"log_moment_slope_with_log_volume": 0.37, "hydrostatic_bulk_modulus_GPa": 203}, "ground_state": {"method": "r²SCAN", "program": "dft", "energy_above_hull_meV_per_atom": 15, "magnetic_order": "ferromagnetic"}, "notes_on_the_results": {"notes": ["With 2% less and more volume (steps of 0.02 in ln V), and the shape and atoms relaxed, in the same magnetic order, the pressure changes by +4.28 and −3.83 GPa, which is a bulk modulus of 203 GPa. Each 1% of volume changes a by 0.33% and c by 0.33%.", "The integral of the spin density's size, which is 2.55 μB per atom, changes by −0.69% when squeezed and by +0.81% when stretched, so d ln m/d ln V is 0.37. The net moment changes by −0.025 and +0.037 μB per formula unit."]}, "run_times": {"this_property": ["r²SCAN relaxation in a fixed cell, 5 runs (4 atoms, 4,536 k-points, spin-polarised, 1 step): 11 to 14 s each on 16 vCPUs (AMD EPYC), summing to 62 s."]}}